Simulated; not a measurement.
{"formula": "LaCo4Ge4", "space_group": "I4/m", "property": "relaxed structure and formation energy", "method": {"name": "r²SCAN", "program": "dft", "known_error": "On magnetic metals in our tests, it missed measured formation enthalpies by 0.08 eV per atom and volumes by 2% on average. Its competing phases and elements may have used any of our builds. Put on one zero, their energies agreed within 0.13 meV per atom in nine of ten, but about one magnetic run in fifty ended in another state."}, "notes": ["A learned potential took the relaxation's first steps, and DFT finished it. No distortion of lower symmetry was looked for, except any that an order of spins or orbitals brings, so the crystal may be unstable against one.", "The hull is built from a list of measured and predicted phases of these elements, in the same method. Most of those were relaxed by a learned potential and then loosely by DFT, which in a few left the potential's cell as it was.", "In our tests the cohesive energies of 22 transition metals missed by 0.4 eV per atom on average, and a compound carries its elements' errors in proportion.", "The states at the Fermi level are averaged over about 0.1 eV.", "The formation energy is relative to double hcp La, ferromagnetic fcc Co (lower in r²SCAN than its usual form) and diamond Ge.", "Our list of phases has no other structure of this formula, so none was compared.", "r²SCAN puts the magnetic metals Cr, Fe and Co too low in energy beside many of their compounds, so one that has been made can seem unstable, most of all where that element is among its competing phases. In our tests, the formation energies of CoSb, Co₂P, Zr₂Co, HfCo₂, FeGe, FeSi and Cr₃Si lay about 0.1 to 0.2 eV per atom above measured ones, but those of Pt's alloys with Cr or Fe (CrPt₃, FePt, FePt₃ and Fe₃Pt) lay about as far below.", "r²SCAN can give a metal moments that are too large, or that the real one lacks, and can choose the wrong order."], "values": {"formation_energy_eV_per_atom": -0.262, "energy_above_hull_meV_per_atom": 83, "cohesive_energy_eV_per_atom": 4.52, "band_gap_eV": 0.0, "states_at_fermi_level_per_eV_per_atom": 0.55, "unenhanced_sommerfeld_coefficient_mJ_per_K2_per_mol_of_atoms": 1.3, "density_g_per_cm3": 7.87, "volume_Å3_per_atom": 15.6, "magnetic_order": "antiferromagnetic", "kind_of_order_is_decided_in_this_method": true, "net_moment_μB_per_formula_unit": 0.0, "dimensions_of_bonding": 3, "is_polar": false, "nearest_neighbours_Å": {"Co–Ge": 2.33, "La–Co": 3.17}, "neighbours": {"La": "4 Co at 3.17 Å and 12 Ge (4 at 3.24 and 8 at 3.42 Å)", "Co": "5 Ge at 2.33 to 2.52 Å, 5 Co (1 at 2.48 and 4 at 2.81 Å) and 1 La at 3.17 Å", "Ge": "5 Co at 2.33 to 2.52 Å, 2 Ge at 2.75 Å and 3 La (1 at 3.24 and 2 at 3.42 Å)"}, "lowest_mixture_of_other_formulas": [{"formula": "LaCo2Ge2", "space_group": "I4/mmm", "share_of_atoms": 0.556, "formation_energy_eV_per_atom": -0.537, "structure_is_from": "the Materials Project"}, {"formula": "CoGe", "space_group": "Pnma", "share_of_atoms": 0.444, "formation_energy_eV_per_atom": -0.104, "structure_is_by_analogy": true}], "energy_above_that_mixture_meV_per_atom": 83}, "structure": {"cell": {"a": 7.994, "c": 4.395}, "sites": [["La", "2a", 0, 0, 0], ["Co", "8h", 0.1019, 0.3833, 0], ["Ge", "8h", 0.2114, 0.6539, 0]], "relaxed_in": "r²SCAN", "before_relaxation": {"source": "a calculated one from the Alexandria database", "space_group": "I4/m", "cell": {"a": 7.997, "c": 4.418}, "sites": [["La", "2a", 0, 0, 0], ["Co", "8h", 0.1075, 0.3817, 0], ["Ge", "8h", 0.2128, 0.6504, 0]]}}, "run_times": {"relaxation_and_ground_state": ["The learned potential PET-OMat, first guess at the structure, which DFT may not use (9 atoms): 12 s on 4 vCPUs (AMD EPYC).", "r²SCAN single point, 4 runs (9 atoms): from 8 s (320 k-points, light settings) to 41 s (360 k-points, spin-polarised, light settings) on 4 vCPUs (Intel Xeon), summing to 74 s.", "r²SCAN single point, 14 runs (spin-polarised): from 5 s (18 atoms, 160 k-points, light settings) to 87 s (36 atoms, 192 k-points, light settings) on 16 vCPUs, summing to 4.7 min.", "r²SCAN relaxation, 2 runs (spin-polarised, 5 steps): 10 s (9 atoms, 320 k-points) and 13 s (18 atoms, 160 k-points) on 16 vCPUs (AMD EPYC).", "r²SCAN single point with band energies (18 atoms, 384 k-points, bands at 111 k-points, spin-polarised): 49 s on 16 vCPUs (Intel Xeon).", "Together these used 1.7 vCPU-hours."]}}